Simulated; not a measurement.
{"subject": "A step of wet etching: the Si–O bond of Si(OH)₃–OH, attacked in water by HF₂⁻ with NH₄⁺, with 3 further water molecules", "context": "The molecule can be a dissolved product of etching. The etchant is met in buffered HF. Clusters and etchants are crossed systematically, so this needn't be a workable etch, and one step's rate isn't a film's etch rate.", "cluster_smiles": "O[Si:1](O)(O)[OH:2]", "etchant_smiles": "[F-:3].F.[NH4+]", "numbered_atoms": "1 is the centre, 2 leaves it, and 3 or an atom like it attacks. Protons on N, O, S and halogens are free to move, so the names are of the starting forms.", "total_charge": 0, "method": {"search": "A learned potential (OrbMol-v2), with a correction for the solvent that we fitted to DFT, searched at random for the complexes, intermediates and saddles, with protons passing directly or by way of the other molecules. It kept only paths on which the named etchant breaks the named bond, though a water may bind the centre too, and which leave the cluster's other bonds whole. So an attack by another of the molecules, on another bond or on a capping group may be faster. Most of that search ran on a quicker network that we taught to copy the potential, which then refined the lowest. All structures are closed shells, so no path by way of radicals, or of the solid's own electrons and holes, was searched.", "structures_and_vibrations": "B3LYP-D4 in PySCF, in a C-PCM continuum of water with SMD's radii (but at least 2 Å for metals), then converged the lowest candidates, followed each saddle downhill to both its ends by relaxations in short steps, and gave the vibrations, by differences of its forces. Its basis is def2-SVP on H to F, and def2-TZVP on heavier atoms without the main groups' f functions, with diffuse functions on N, chalcogens and halogens. Every structure, vibration and energy here is from DFT or beyond. ", "energies": "Final energies are single points by PySCF, in the def2-TZVPD basis with density fitting, in SMD's continuum of water at 25 °C, with SMD18's radii for Br and I and at least 2 Å for each metal. Elements past Kr have def2's scalar-relativistic core potentials, and there is no other relativity, no spin–orbit coupling and no counterpoise correction. The second continuum is C-PCM, with 1.2 times the van der Waals radii (1.32 Å for H, and at least 2.4 Å for metals) and no surface tensions. The values in a vacuum are on the same structures. There most ions with two or more negative charges don't bind their last electrons, which only the basis holds in. CCSD(T) is a composite estimate of its basis limit in a vacuum, with ωB97M-V's solvation energy added: Hartree–Fock in quadruple zeta, MP2's correlation extrapolated from triple and quadruple zeta (both by PySCF), and Psi4's DLPNO-CCSD(T) less its local MP2 in triple zeta, with its normal cut-offs, but for a tight one on pairs and looser ones on triples. The bases are jun-cc-pV(n+d)Z for H, B to F and Al to Cl, cc-pwCVnZ for the d block, and aug-cc-pwCVnZ less its highest diffuse shell for the heavier p block, with core potentials from Cu on. The d block's outer cores and the heavier p block's d shells are correlated, and other cores are frozen. On 14 small reactions of ours, the local approximation was 0.014 eV (0.6% of their mean size) from canonical CCSD(T) on average, and at most 0.04 eV (3%), and bound every complex a little too weakly.", "charges_and_bond_orders": "Charges, Wiberg's bond orders (both in intrinsic atomic orbitals) and frontier levels are ωB97M-V's in SMD. Atoms are numbered by their lines in that point's own structure, and angles are in degrees.", "free_energies": "A free energy adds to each method's energy the zero-point and thermal terms of a rigid rotor and harmonic oscillator, with Grimme's free-rotor entropy for soft modes, at 1 mol/L. Each state is the lowest arrangement that was found for it, with no symmetry number or entropy of conformers, so values are for one bond. Changes of conformer and of hydrogen bonds, the moves of protons away from an intermediate's centre or within the reactants' and products' complexes, and a metal's uptake of water are all taken to be fast.", "barriers_and_rates": "The barrier is the largest rise in free energy along the path, from the separate reactants, their complex, or any intermediate that is reached before that rise's top. B3LYP-D4, with estimated thermal terms, judges which minima off the path are so reached. But where such a minimum seemed deep enough to raise the barrier, and its way in lay within about 30 kJ/mol of that top, ωB97M-V at 25 °C settles it for all methods. Every method's barrier is along the path that is lowest by ωB97M-V, which needn't be its own lowest. Rates are Eyring's, with no tunnelling or recrossing. The continuum is that of pure water at 25 °C at every temperature, which is a rough stand-in for a hot or concentrated bath, and its own entropy is counted in the energy. Bringing molecules together costs a gas's entropy here, so a barrier from the separate reactants probably grows too fast with temperature, by roughly 15 kJ/mol in 100 K, and these rates give no reliable activation energy."}, "known_errors": "These calculations missed their check against measurements, in every method. On 31 measured rates of molecules in water, ωB97M-V's barriers are 13 kJ/mol (17%) off on average, which is over a hundredfold in rate. It orders 49 of 53 clearly different pairs of molecules' rates rightly, but its differences are about as far off as the measured ones are large. Against 19 etch rates of Si, Ge and their compounds, each taken as one site's barrier, it's 27 kJ/mol (30%) off, and orders only 16 of 21 clear pairs rightly, so it doesn't predict selectivities. Its 22 activation energies are 30 kJ/mol (51%) too low on average. No molecule tested an oxidation, fluoride's attack on Si, or any bond of Si or Ge but Si–O, and nothing tested HfO₂, ZrO₂, a low-k film or any III–V compound but AlN. For Si–O bonds, ωB97M-V's barriers are 13 kJ/mol (19%) too high on average for four methylsiloxanes with H₃O⁺ and OH⁻, but 30 (30%) too low against six etch rates of silica. In our own tests, three new searches in place of the one, with an earlier and less thorough way of following them up, moved 102 barriers by 4 kJ/mol (6%) on average, 13 of them by over 10, and by at most 26. Converging and vibrating the structures again in a triple-zeta basis on every atom moved 21 smaller cases' barriers by 1.2 kJ/mol (1.4%) on average, and by at most 4. The forces leave out the grid's response. Adding it, on a finer grid, moved 34 structures' free energies by 0.3 kJ/mol on average (0.4% of a typical barrier), and by at most 3.", "separate_reactants": {"about": "The zero of every level is the cluster alone at 1 mol/L, and the etchant together with its waters at 1 mol/L, each in the continuum. That leaves out the coming together of HF₂⁻ and NH₄⁺ from a dilute bath, whose free energy is +11 kJ/mol by ωB97M-V at 1 mol/L, from three waters round each.", "cluster": {"centre": "Si2", "centre's_charge": 1.97, "centre's_neighbours": [{"atoms": "Si2–O5", "group": "OH, which leaves", "length_ang": 1.635, "bond_order": 0.75, "charge": -0.92, "hydrogen_bonds_accepted": 0}, {"atoms": "Si2–O1", "group": "OH", "length_ang": 1.635, "bond_order": 0.75, "charge": -0.92, "hydrogen_bonds_accepted": 0, "angle_from_the_leaving_atom": 114}, {"atoms": "Si2–O3", "group": "OH", "length_ang": 1.635, "bond_order": 0.75, "charge": -0.92, "hydrogen_bonds_accepted": 0, "angle_from_the_leaving_atom": 101}, {"atoms": "Si2–O4", "group": "OH", "length_ang": 1.635, "bond_order": 0.75, "charge": -0.92, "hydrogen_bonds_accepted": 0, "angle_from_the_leaving_atom": 114}], "highest_filled_eV": -11.397, "lowest_empty_eV": 0.559}, "etchant_with_its_waters": {"molecules": "HF₂⁻ + NH₄⁺ + 3 H₂O", "highest_filled_eV": -11.541}}, "mechanism": "associative: the centre takes a new group, and the bond breaks afterwards", "lowest_path_found": [{"point": "the reactants' complex", "molecules": "SiH₄O₄ + HF₂⁻ + NH₄⁺ + 3 H₂O", "free_energy_at_25_C_kJ_per_mol": {"ωB97M-V": 12.0, "PBE0-D3(BJ)": 6.9, "r²SCAN-D4": 2.7, "LC-ωPBE-D3(BJ)": 15.4, "CCSD(T)": 15.5, "ωB97M-V in C-PCM": 11.6}, "energy_without_thermal_terms_by_ωB97M-V_kJ_per_mol": -53.7, "centre": "Si2", "centre's_charge": 1.94, "centre's_neighbours": [{"atoms": "Si2–O5", "group": "OH, which leaves", "length_ang": 1.623, "bond_order": 0.78, "charge": -0.94, "hydrogen_bonds_accepted": 0}, {"atoms": "Si2–O1", "group": "OH", "length_ang": 1.64, "bond_order": 0.74, "charge": -0.92, "hydrogen_bonds_accepted": 0, "angle_from_the_leaving_atom": 103}, {"atoms": "Si2–O3", "group": "OH", "length_ang": 1.641, "bond_order": 0.74, "charge": -0.93, "hydrogen_bonds_accepted": 1, "angle_from_the_leaving_atom": 109}, {"atoms": "Si2–O4", "group": "OH", "length_ang": 1.642, "bond_order": 0.74, "charge": -0.92, "hydrogen_bonds_accepted": 1, "angle_from_the_leaving_atom": 111}]}, {"point": "saddle 1", "what": "Between the two ends of its descents, Si2–F6 forms and H16 moves from O11 to F7.", "unstable_mode_per_cm": "194i", "that_mode_mostly_changes": ["Si2–F6"], "free_energy_at_25_C_kJ_per_mol": {"ωB97M-V": 48.4, "PBE0-D3(BJ)": 46.8, "r²SCAN-D4": 40.8, "LC-ωPBE-D3(BJ)": 50.5, "CCSD(T)": 55.9, "ωB97M-V in C-PCM": 48.8}, "energy_without_thermal_terms_by_ωB97M-V_kJ_per_mol": -15.2, "centre": "Si2", "centre's_charge": 1.92, "centre's_neighbours": [{"atoms": "Si2–O5", "group": "OH, which leaves", "length_ang": 1.657, "bond_order": 0.71, "charge": -0.9, "hydrogen_bonds_accepted": 1}, {"atoms": "Si2–O1", "group": "OH", "length_ang": 1.664, "bond_order": 0.69, "charge": -0.89, "hydrogen_bonds_accepted": 1, "angle_from_the_leaving_atom": 118}, {"atoms": "Si2–O3", "group": "OH", "length_ang": 1.666, "bond_order": 0.68, "charge": -0.94, "hydrogen_bonds_accepted": 0, "angle_from_the_leaving_atom": 96}, {"atoms": "Si2–O4", "group": "OH", "length_ang": 1.65, "bond_order": 0.74, "charge": -0.92, "hydrogen_bonds_accepted": 0, "angle_from_the_leaving_atom": 118}, {"atoms": "Si2–F6", "group": "F", "length_ang": 2.232, "bond_order": 0.21, "charge": -0.7, "hydrogen_bonds_accepted": 1, "angle_from_the_leaving_atom": 81}], "other_changing_bonds": [{"atoms": "F7–H16", "length_ang": 1.152, "bond_order": 0.4}, {"atoms": "O11–H16", "length_ang": 1.197, "bond_order": 0.43}]}, {"point": "intermediate 1", "what": "an adduct", "molecules": "SiH₄O₄F⁻ + HF + NH₄⁺ + 3 H₂O", "free_energy_at_25_C_kJ_per_mol": {"ωB97M-V": 29.5, "PBE0-D3(BJ)": 30.9, "r²SCAN-D4": 23.8, "LC-ωPBE-D3(BJ)": 34.9, "CCSD(T)": 29.8, "ωB97M-V in C-PCM": 29.7}, "energy_without_thermal_terms_by_ωB97M-V_kJ_per_mol": -45.8, "centre": "Si2", "centre's_charge": 1.92, "centre's_neighbours": [{"atoms": "Si2–O5", "group": "OH, which leaves", "length_ang": 1.812, "bond_order": 0.49, "charge": -0.83, "hydrogen_bonds_accepted": 1}, {"atoms": "Si2–O1", "group": "OH", "length_ang": 1.668, "bond_order": 0.71, "charge": -0.92, "hydrogen_bonds_accepted": 0, "angle_from_the_leaving_atom": 90}, {"atoms": "Si2–O3", "group": "OH", "length_ang": 1.685, "bond_order": 0.68, "charge": -0.88, "hydrogen_bonds_accepted": 1, "angle_from_the_leaving_atom": 92}, {"atoms": "Si2–O4", "group": "OH", "length_ang": 1.684, "bond_order": 0.67, "charge": -0.88, "hydrogen_bonds_accepted": 1, "angle_from_the_leaving_atom": 88}, {"atoms": "Si2–F6", "group": "F", "length_ang": 1.719, "bond_order": 0.48, "charge": -0.63, "hydrogen_bonds_accepted": 1, "angle_from_the_leaving_atom": 177}]}, {"point": "saddle 2", "what": "Between the two ends of its descents, H23 moves from O10 to O5.", "unstable_mode_per_cm": "434i", "that_mode_mostly_changes": ["O5–H23", "O10–H23"], "free_energy_at_25_C_kJ_per_mol": {"ωB97M-V": 37.1, "PBE0-D3(BJ)": 34.0, "r²SCAN-D4": 24.5, "LC-ωPBE-D3(BJ)": 36.7, "CCSD(T)": 42.8, "ωB97M-V in C-PCM": 38.6}, "energy_without_thermal_terms_by_ωB97M-V_kJ_per_mol": -33.0, "centre": "Si2", "centre's_charge": 1.92, "centre's_neighbours": [{"atoms": "Si2–O5", "group": "OH, which leaves", "length_ang": 1.79, "bond_order": 0.48, "charge": -0.81, "hydrogen_bonds_accepted": 1}, {"atoms": "Si2–O1", "group": "OH", "length_ang": 1.685, "bond_order": 0.67, "charge": -0.9, "hydrogen_bonds_accepted": 1, "angle_from_the_leaving_atom": 89}, {"atoms": "Si2–O3", "group": "OH", "length_ang": 1.673, "bond_order": 0.71, "charge": -0.93, "hydrogen_bonds_accepted": 0, "angle_from_the_leaving_atom": 90}, {"atoms": "Si2–O4", "group": "OH", "length_ang": 1.681, "bond_order": 0.67, "charge": -0.89, "hydrogen_bonds_accepted": 1, "angle_from_the_leaving_atom": 87}, {"atoms": "Si2–F6", "group": "F", "length_ang": 1.73, "bond_order": 0.49, "charge": -0.66, "hydrogen_bonds_accepted": 0, "angle_from_the_leaving_atom": 178}], "other_changing_bonds": [{"atoms": "O5–H23", "length_ang": 1.252, "bond_order": 0.37}, {"atoms": "O10–H23", "length_ang": 1.162, "bond_order": 0.46}]}, {"point": "intermediate 2", "what": "an adduct", "molecules": "SiH₅O₄F + F⁻ + NH₄⁺ + 3 H₂O", "free_energy_at_25_C_kJ_per_mol": {"ωB97M-V": 26.9, "PBE0-D3(BJ)": 28.3, "r²SCAN-D4": 20.9, "LC-ωPBE-D3(BJ)": 31.5, "CCSD(T)": 29.3, "ωB97M-V in C-PCM": 26.2}, "energy_without_thermal_terms_by_ωB97M-V_kJ_per_mol": -50.2, "centre": "Si2", "centre's_charge": 1.92, "centre's_neighbours": [{"atoms": "Si2–O5", "group": "OH₂, which leaves", "length_ang": 1.903, "bond_order": 0.39, "charge": -0.73, "hydrogen_bonds_accepted": 0}, {"atoms": "Si2–O1", "group": "OH", "length_ang": 1.665, "bond_order": 0.72, "charge": -0.92, "hydrogen_bonds_accepted": 0, "angle_from_the_leaving_atom": 84}, {"atoms": "Si2–O3", "group": "OH", "length_ang": 1.657, "bond_order": 0.71, "charge": -0.9, "hydrogen_bonds_accepted": 1, "angle_from_the_leaving_atom": 93}, {"atoms": "Si2–O4", "group": "OH", "length_ang": 1.675, "bond_order": 0.69, "charge": -0.9, "hydrogen_bonds_accepted": 1, "angle_from_the_leaving_atom": 85}, {"atoms": "Si2–F6", "group": "F", "length_ang": 1.701, "bond_order": 0.51, "charge": -0.65, "hydrogen_bonds_accepted": 0, "angle_from_the_leaving_atom": 175}]}, {"point": "saddle 3", "what": "Between the two ends of its descents, Si2–O5 breaks.", "unstable_mode_per_cm": "146i", "that_mode_mostly_changes": ["Si2–O5"], "free_energy_at_25_C_kJ_per_mol": {"ωB97M-V": 27.5, "PBE0-D3(BJ)": 34.3, "r²SCAN-D4": 22.3, "LC-ωPBE-D3(BJ)": 35.7, "CCSD(T)": 29.2, "ωB97M-V in C-PCM": 32.9}, "energy_without_thermal_terms_by_ωB97M-V_kJ_per_mol": -47.6, "centre": "Si2", "centre's_charge": 1.94, "centre's_neighbours": [{"atoms": "Si2–O5", "group": "OH₂, which leaves", "length_ang": 2.271, "bond_order": 0.21, "charge": -0.74, "hydrogen_bonds_accepted": 0}, {"atoms": "Si2–O1", "group": "OH", "length_ang": 1.652, "bond_order": 0.73, "charge": -0.92, "hydrogen_bonds_accepted": 0, "angle_from_the_leaving_atom": 79}, {"atoms": "Si2–O3", "group": "OH", "length_ang": 1.641, "bond_order": 0.73, "charge": -0.9, "hydrogen_bonds_accepted": 1, "angle_from_the_leaving_atom": 84}, {"atoms": "Si2–O4", "group": "OH", "length_ang": 1.632, "bond_order": 0.77, "charge": -0.93, "hydrogen_bonds_accepted": 0, "angle_from_the_leaving_atom": 87}, {"atoms": "Si2–F6", "group": "F", "length_ang": 1.654, "bond_order": 0.55, "charge": -0.63, "hydrogen_bonds_accepted": 0, "angle_from_the_leaving_atom": 176}]}, {"point": "the products' complex", "molecules": "SiH₃O₃F + F⁻ + NH₄⁺ + 4 H₂O", "free_energy_at_25_C_kJ_per_mol": {"ωB97M-V": 2.3, "PBE0-D3(BJ)": -5.3, "r²SCAN-D4": -7.8, "LC-ωPBE-D3(BJ)": 5.2, "CCSD(T)": 0.8, "ωB97M-V in C-PCM": -1.8}, "energy_without_thermal_terms_by_ωB97M-V_kJ_per_mol": -68.2, "centre": "Si2", "centre's_charge": 1.99, "centre's_neighbours": [{"atoms": "Si2–O5", "group": "OH₂, which leaves", "length_ang": 3.686, "bond_order": 0, "charge": -0.75, "hydrogen_bonds_accepted": 2}, {"atoms": "Si2–O1", "group": "OH", "length_ang": 1.62, "bond_order": 0.79, "charge": -0.95, "hydrogen_bonds_accepted": 0}, {"atoms": "Si2–O3", "group": "OH", "length_ang": 1.624, "bond_order": 0.77, "charge": -0.94, "hydrogen_bonds_accepted": 1}, {"atoms": "Si2–O4", "group": "OH", "length_ang": 1.622, "bond_order": 0.78, "charge": -0.94, "hydrogen_bonds_accepted": 0}, {"atoms": "Si2–F6", "group": "F", "length_ang": 1.613, "bond_order": 0.61, "charge": -0.6, "hydrogen_bonds_accepted": 0}]}], "barrier": {"at_25_C_kJ_per_mol": {"ωB97M-V": 48.4, "PBE0-D3(BJ)": 46.8, "r²SCAN-D4": 40.8, "LC-ωPBE-D3(BJ)": 50.5, "CCSD(T)": 55.9, "ωB97M-V in C-PCM": 48.8}, "range_over_the_methods_kJ_per_mol": 15.1, "that_range_as_percent_of_ωB97M-V's_barrier": 31, "by_ωB97M-V_it_runs": "from the separate reactants to saddle 1", "its_parts_by_ωB97M-V_kJ_per_mol": {"energy_in_a_vacuum": -31.4, "the_continuum": 16.1, "zero_point_energy": 9.5, "thermal_enthalpy": -3.4, "minus_T_times_entropy": 57.6}, "the_same_rise_by_the_structures'_B3LYP-D4_kJ_per_mol": 47.1}, "rates": [{"celsius": 25, "barrier_by_ωB97M-V_kJ_per_mol": 48.4, "log10_of_the_rate_per_second_with_1_mol_per_L_of_etchant_with_its_parts_together": {"ωB97M-V": 4.3, "PBE0-D3(BJ)": 4.6, "r²SCAN-D4": 5.7, "LC-ωPBE-D3(BJ)": 3.9, "CCSD(T)": 3.0, "ωB97M-V in C-PCM": 4.2}}, {"celsius": 80, "barrier_by_ωB97M-V_kJ_per_mol": 59.5, "log10_of_the_rate_per_second_with_1_mol_per_L_of_etchant_with_its_parts_together": {"ωB97M-V": 4.1, "PBE0-D3(BJ)": 4.3, "r²SCAN-D4": 5.2, "LC-ωPBE-D3(BJ)": 3.8, "CCSD(T)": 3.0, "ωB97M-V in C-PCM": 4.0}}], "net_reaction": {"about": "That bond's reaction with the neutral reagent, between separate molecules in the continuum with no explicit water, each at 1 mol/L but for water, which is pure. Against eight measured equilibria, ωB97M-V's net reactions are 28 kJ/mol (109%) too favourable for the four in which HF replaces a borate's OH, and 6 (47%) off on average for the rest. Against the NBS tables (Wagman et al., J. Phys. Chem. Ref. Data 11, Suppl. 2, 1982), ωB97M-V in SMD hydrates a lone HF 14 kJ/mol (43%) too weakly, and a water 4 kJ/mol (16%) too strongly, which by itself makes the side with HF too high.", "smiles": "F + O[Si](O)(O)O >> O + O[Si](O)(O)F", "free_energy_at_25_C_kJ_per_mol": {"ωB97M-V": -34.2, "PBE0-D3(BJ)": -32.8, "r²SCAN-D4": -36.2, "LC-ωPBE-D3(BJ)": -33.0, "CCSD(T)": -35.1, "ωB97M-V in C-PCM": -31.8}, "energy_without_thermal_terms_by_ωB97M-V_kJ_per_mol": -40.0}, "other_saddles_or_held_points": {"about": "These are the structures' own B3LYP-D4 energies, with no thermal terms, above the reactants' complex. None is on the paths above.", "list": [{"between": ["the reactants' complex", "intermediate 2"], "is_a_saddle": true, "energy_kJ_per_mol": 58.3, "changing_bonds_ang": ["Si–F 2.31", "O–H 1.37", "F–H 1.03"]}, {"between": ["the reactants' complex", "an adduct"], "is_a_saddle": true, "energy_kJ_per_mol": 69.9, "changing_bonds_ang": ["Si–F 2.39", "F–H 1.11", "O–H 1.25"]}]}, "starts_in_the_search": 9985, "series": ["Si–OH, with OH or OSiH₃ on the centre, in which what changes is the number of OSiH₃ groups on the centre", "Si–OH, with OH or F on the centre, in which what changes is the number of F groups on the centre", "Si(OH)₃ bound to a precursor's leftover group, in which what changes is the group that leaves", "Si–OH, with OH or CH₃ on the centre, in which what changes is the number of CH₃ groups on the centre", "Si(OH)₃–OH with each etchant"], "structures_ang": {"the separate cluster": ["O -0.570 -1.533 0.011", "Si 0.000 -0.001 0.001", "O -1.111 1.107 -0.460", "O 1.263 -0.134 -1.029", "O 0.416 0.558 1.480", "H -1.345 -1.737 0.555", "H -1.536 1.007 -1.324", "H 1.793 0.654 -1.218", "H 1.091 0.079 1.984"], "the reactants' complex": ["O -0.059 -3.280 -1.442", "Si 0.220 -1.811 -0.770", "O -0.221 -0.571 -1.750", "O -0.556 -1.669 0.671", "O 1.832 -1.795 -0.578", "F -2.443 0.172 0.944", "F -1.048 1.891 1.547", "N 0.769 1.897 -0.611", "O 2.762 0.379 0.758", "O 0.799 0.019 2.584", "O -2.809 0.094 -1.706", "H -0.976 -3.553 -1.591", "H -1.188 -0.331 -1.822", "H -1.313 -1.035 0.754", "H 2.251 -1.025 -0.115", "H -1.739 1.088 1.264", "H 0.407 1.134 -1.216", "H 0.919 2.752 -1.156", "H 0.083 2.064 0.150", "H 1.660 1.572 -0.188", "H 3.673 0.460 1.078", "H 2.181 0.290 1.560", "H 0.214 0.776 2.382", "H 0.398 -0.711 2.068", "H -2.822 0.225 -0.729", "H -2.995 0.966 -2.086"], "saddle 1": ["O 0.151 1.429 1.085", "Si 0.683 0.207 2.081", "O 2.286 0.635 2.233", "O 0.163 0.274 3.646", "O 0.960 -1.283 1.412", "F -1.427 -0.456 1.781", "F -0.984 -2.484 -1.659", "N 1.458 -1.293 -1.423", "O 0.840 1.496 -1.562", "O -1.865 1.312 -2.048", "O -2.279 -0.866 -0.554", "H -0.809 1.398 0.944", "H 2.464 1.531 2.548", "H -0.776 0.044 3.729", "H 0.137 -1.788 1.307", "H -1.620 -1.701 -1.105", "H 2.256 -1.698 -1.922", "H 0.574 -1.798 -1.662", "H 1.585 -1.373 -0.398", "H 1.355 -0.284 -1.653", "H 1.400 2.237 -1.840", "H 0.729 1.584 -0.584", "H -2.291 2.119 -1.724", "H -0.895 1.477 -1.957", "H -2.160 -0.016 -1.066", "H -1.937 -0.702 0.390"], "intermediate 1": ["O -3.303 0.576 1.015", "Si -1.704 0.353 0.597", "O -0.673 1.685 0.635", "O -1.138 -1.166 0.142", "O -1.324 -0.077 2.316", "F -2.005 0.690 -1.062", "F 0.970 -0.481 2.787", "N 2.363 -0.433 0.297", "O 1.477 1.879 -1.078", "O 0.006 0.435 -3.008", "O 0.784 -1.880 -1.627", "H -3.867 0.864 0.283", "H -0.286 1.862 1.505", "H -0.959 -1.755 0.889", "H -0.062 -0.293 2.616", "H -1.759 0.461 2.994", "H 3.372 -0.562 0.420", "H 1.980 -1.176 -0.318", "H 1.890 -0.463 1.221", "H 2.166 0.483 -0.173", "H 1.099 1.444 -1.875", "H 0.698 1.929 -0.477", "H -0.775 0.569 -2.435", "H 0.342 -0.440 -2.718", "H 0.697 -2.802 -1.911", "H 0.009 -1.701 -1.037"], "saddle 2": ["O -0.789 -0.834 -2.121", "Si -0.193 -1.896 -0.958", "O 1.051 -2.934 -1.374", "O -0.770 -1.820 0.620", "O 0.994 -0.644 -0.481", "F -1.388 -3.077 -1.369", "F 0.773 1.759 2.371", "N -1.222 1.716 -0.920", "O 1.094 3.032 0.076", "O 1.928 -0.261 1.709", "O -1.570 0.645 1.688", "H -1.520 -1.193 -2.645", "H 0.746 -3.781 -1.729", "H -1.495 -2.438 0.790", "H 1.651 -0.414 -1.153", "H 1.689 -0.985 2.310", "H -1.919 2.323 -1.360", "H -1.282 -0.243 1.382", "H -0.334 2.239 -0.759", "H -1.051 0.873 -1.507", "H 1.955 2.759 -0.274", "H 1.022 2.585 0.960", "H 1.481 -0.491 0.662", "H 1.441 0.613 2.053", "H -0.741 1.075 2.011", "H -1.551 1.393 0.018"], "intermediate 2": ["O -3.424 1.052 0.319", "Si -1.945 0.507 -0.220", "O -0.618 1.492 -0.103", "O -1.683 -1.085 -0.666", "O -1.745 -0.124 1.564", "F -2.242 1.004 -1.819", "F 0.247 -1.139 2.510", "N 0.940 -2.084 0.098", "O 1.117 1.600 -2.209", "O 2.708 0.028 -0.658", "O 1.438 1.080 1.641", "H -3.935 1.520 -0.356", "H 0.037 1.368 0.632", "H -1.755 -1.224 -1.622", "H -0.881 -0.576 1.966", "H -2.103 0.474 2.239", "H 0.794 -1.880 1.116", "H 1.215 -3.059 -0.050", "H 0.037 -1.886 -0.369", "H 1.669 -1.438 -0.270", "H 0.723 1.155 -2.974", "H 0.407 1.602 -1.519", "H 3.639 0.014 -0.925", "H 2.233 0.585 -1.326", "H 2.025 0.752 0.926", "H 1.101 0.260 2.075"], "saddle 3": ["O -3.233 -0.911 0.445", "Si -1.918 -0.444 -0.440", "O -1.478 1.137 -0.417", "O -0.790 -1.563 -0.811", "O -1.063 -0.456 1.665", "F -2.638 -0.399 -1.929", "F 1.495 0.028 1.581", "N 2.263 0.269 -0.991", "O 0.352 1.841 -2.361", "O 1.242 -2.495 0.772", "O 0.257 2.349 1.269", "H -4.028 -1.083 -0.084", "H -0.930 1.533 0.310", "H -0.123 -1.892 -0.160", "H -1.219 -1.306 2.105", "H -0.079 -0.305 1.699", "H 2.297 -0.674 -1.393", "H 3.195 0.688 -1.057", "H 1.579 0.849 -1.534", "H 1.971 0.204 0.019", "H 0.101 1.481 -3.226", "H -0.405 1.631 -1.765", "H 1.452 -1.629 1.198", "H 0.969 -3.076 1.498", "H 0.814 1.561 1.486", "H -0.083 2.663 2.120"], "the products' complex": ["O -1.823 0.435 1.459", "Si -0.715 1.613 1.551", "O 0.775 1.058 1.885", "O -0.666 2.631 0.290", "O 0.081 1.542 -2.047", "F -1.219 2.541 2.770", "F 1.043 -2.231 0.111", "N 2.078 0.102 -0.601", "O -1.407 -1.625 -0.174", "O 1.159 -1.453 2.580", "O -1.807 -0.311 -2.525", "H -1.675 -0.351 0.860", "H 0.885 0.124 2.237", "H -0.392 2.279 -0.600", "H 0.217 2.127 -2.808", "H -0.619 0.887 -2.317", "H 1.454 0.589 -1.276", "H 1.708 -0.870 -0.395", "H 2.058 0.635 0.280", "H 3.033 0.059 -0.969", "H -1.954 -2.402 0.017", "H -0.446 -1.922 -0.075", "H 0.423 -1.850 3.069", "H 1.107 -1.840 1.659", "H -1.690 -0.866 -1.713", "H -1.609 -0.902 -3.268"]}, "run_times": ["search by a learned potential (OrbMol-v2) plus a model of solvation (26 atoms): 887 s on 32 vCPUs (AMD EPYC).", "convergence of saddles, with the descents to their ends, by B3LYP-D4 in C-PCM water, in PySCF, 5 runs (26 atoms): 405 to 633 s each on 8 vCPUs (AMD EPYC, Intel Xeon).", "relaxation of the lowest candidates by B3LYP-D4 in C-PCM water, in PySCF, 5 runs (26 atoms): 154 to 420 s each on 8 vCPUs (AMD EPYC, Intel Xeon).", "vibrations by B3LYP-D4 in C-PCM water, in PySCF, 10 runs (17 to 26 atoms): 160 to 890 s each on 16 vCPUs (AMD EPYC, Intel Xeon).", "def2-TZVPD single points in PySCF, in four functionals in SMD water, and in ωB97M-V also in C-PCM and a vacuum, 16 runs (2 to 26 atoms): 11 to 861 s each on 4 vCPUs (AMD EPYC, Intel Xeon).", "search by a learned potential (OrbMol-v2) plus a model of solvation, 4 runs (2 to 9 atoms): 10 to 208 s each on 4 vCPUs (AMD EPYC).", "relaxation of the lowest candidates by B3LYP-D4 in C-PCM water, in PySCF, 7 runs (2 to 17 atoms): 12 to 290 s each on 4 vCPUs (AMD EPYC).", "vibrations by B3LYP-D4 in C-PCM water, in PySCF, 4 runs (2 to 9 atoms): 7 to 67 s each on 4 vCPUs (AMD EPYC).", "search by a learned potential (OrbMol-v2) plus a model of solvation, 2 runs (17 atoms): 312 to 483 s each on 16 vCPUs (AMD EPYC)."]}